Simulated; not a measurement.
{"material": "amorphous Sc₀.₇B₀.₃O₁.₅ on 4H-SiC", "family": "amorphous insulators on GaN and silicon carbide", "design": {"channel": "4H-SiC", "host": "Sc", "guest": "B", "share": 0.3, "nitrogen": 0}, "what": "one periodic stack of amorphous Sc₀.₇B₀.₃O₁.₅ and 4H-SiC(0001), with two interfaces", "formula": "Sc28B12C120H24O72Si120", "method": "Quenched from the melt with the learned potential PET-MAD, and partly relaxed in r²SCAN with the channel's inner planes held. The barriers use this stack's line-up, HSE06 edges for the channel, and dielectric-dependent PBE0 edges for the vibrating glass. The channel is two mirrored halves, whose backs are capped with hydrogen and face each other across a gap.", "check_against_measurements": {"summary": "Barriers for holes were compared with 18 photoemission values from three groups, mostly of simple oxides on GaN. A change of insulator within one group's values was 0.63 eV off, against 1.03 eV for predicting no change, but among the metal oxides alone it was hardly better than predicting no change. Barriers for electrons failed the same check (1.6 eV off, no better than no change), and oxynitrides, the interface's own dipole and the other properties are unchecked.", "properties": {"barrier for holes": {"bar": "missed, with an error in a change of 0.63 eV, where 0.5 was allowed and predicting no change gives 1.03", "least_change_taken_as_resolved": "0.65 eV"}}, "failed": {"barrier for electrons": "an error in a change of 1.63 eV, against a bar of 0.50 and 1.60 for predicting no change"}}, "known_limit": "Against 12 measured cases on GaN and SiC, ten of this method's conduction edges were within about 0.8 eV, as often high as low. MgO's was about 3 eV too low, and that of an oxide of Al and Ti 1.5 eV too high. So a change in the barrier for electrons between insulators was no better than predicting none.", "caveats": ["By our own rule, a cell is partly crystallised if its cations' strongest Bragg peak is over half a perfect crystal's. Glassy ones have 0.15 to 0.4 of it, and some lie between.", "The hybrid's gaps of these glasses can miss those of real films by about 2 eV either way. Silica's is 9.9 eV against a measured 8.9 (Afanas'ev and Stesmans, 2000), and MgO's barriers on GaN are 2.3 eV for holes and 0.1 for electrons, against a measured 1.2 and 2.8 (Supardan and colleagues, 2019)."], "quench_ps": 13.8, "partly_crystallised": false, "strongest_bragg_peak_of_the_cations": 0.275, "barriers_ev": {"electrons": 1.045, "holes": 2.523}, "r2scan_gap_at_one_k_point_ev": 2.882, "largest_force_left_ev_angstrom": 0.358, "structure_from_learned_potential": {"lattice_angstrom": [[9.228, 5.328, 0.0], [-9.228, 5.328, 0.0], [0.0, 0.0, 44.044]], "sites_fractional": [["Si", 0.0039, 0.5045, 0.6194], ["Si", 0.1629, 0.8371, 0.6203], ["Si", 0.0024, 0.0051, 0.6226], ["Si", 0.1694, 0.3367, 0.6223], ["Si", 0.328, 0.6678, 0.6224], ["Si", 0.3341, 0.1724, 0.6221], ["Si", 0.5051, 0.506, 0.6252], ["Si", 0.6683, 0.8374, 0.6221], ["Si", 0.4985, 0.0022, 0.6214], ["Si", 0.6739, 0.3376, 0.6252], ["Si", 0.8324, 0.6719, 0.6209], ["Si", 0.8364, 0.1711, 0.623], ["C", 0.1671, 0.6717, 0.6064], ["C", 0.3332, 0.0031, 0.6075], ["C", 0.1676, 0.1702, 0.6075], ["C", 0.3363, 0.5042, 0.6094], ["C", 0.4983, 0.834, 0.609], ["C", 0.5058, 0.3385, 0.61], ["C", 0.6657, 0.6705, 0.6077], ["C", 0.8349, 0.0044, 0.6084], ["C", 0.6684, 0.1693, 0.609], ["C", 0.8346, 0.5029, 0.6084], ["C", 0.9987, 0.8381, 0.6069], ["C", 0.0013, 0.3356, 0.6077], ["Si", 0.1669, 0.6675, 0.5642], ["Si", 0.3333, 0.0007, 0.5648], ["Si", 0.1667, 0.1671, 0.5651], ["Si", 0.3343, 0.5007, 0.5658], ["Si", 0.4994, 0.833, 0.5653], ["Si", 0.5016, 0.3346, 0.5662], ["Si", 0.6659, 0.6671, 0.5651], ["Si", 0.8338, 0.0008, 0.5653], ["Si", 0.667, 0.1675, 0.5655], ["Si", 0.8327, 0.4999, 0.5651], ["Si", 0.9996, 0.8345, 0.5646], ["Si", 1.0, 0.333, 0.5649], ["C", 0.1667, 0.5, 0.5509], ["C", 0.3333, 0.8333, 0.5509], ["C", 0.1667, 1.0, 0.5509], ["C", 0.3333, 0.3333, 0.5509], ["C", 0.5, 0.6667, 0.5509], ["C", 0.5, 0.1667, 0.5509], ["C", 0.6667, 0.5, 0.5509], ["C", 0.8333, 0.8333, 0.5509], ["C", 0.6667, 1.0, 0.5509], ["C", 0.8333, 0.3333, 0.5509], ["C", 0.0, 0.6667, 0.5509], ["C", 0.0, 0.1667, 0.5509], ["Si", 0.1667, 0.5, 0.5079], ["Si", 0.3333, 0.8333, 0.5079], ["Si", 0.1667, 1.0, 0.5079], ["Si", 0.3333, 0.3333, 0.5079], ["Si", 0.5, 0.6667, 0.5079], ["Si", 0.5, 0.1667, 0.5079], ["Si", 0.6667, 0.5, 0.5079], ["Si", 0.8333, 0.8333, 0.5079], ["Si", 0.6667, 1.0, 0.5079], ["Si", 0.8333, 0.3333, 0.5079], ["Si", 0.0, 0.6667, 0.5079], ["Si", 0.0, 0.1667, 0.5079], ["C", 0.1667, 0.6667, 0.4936], ["C", 0.3333, 0.0, 0.4936], ["C", 0.1667, 0.1667, 0.4936], ["C", 0.3333, 0.5, 0.4936], ["C", 0.5, 0.8333, 0.4936], ["C", 0.5, 0.3333, 0.4936], ["C", 0.6667, 0.6667, 0.4936], ["C", 0.8333, 0.0, 0.4936], ["C", 0.6667, 0.1667, 0.4936], ["C", 0.8333, 0.5, 0.4936], ["C", 0.0, 0.8333, 0.4936], ["C", 0.0, 0.3333, 0.4936], ["Si", 0.1667, 0.6667, 0.4507], ["Si", 0.3333, 0.0, 0.4507], ["Si", 0.1667, 0.1667, 0.4507], ["Si", 0.3333, 0.5, 0.4507], ["Si", 0.5, 0.8333, 0.4507], ["Si", 0.5, 0.3333, 0.4507], ["Si", 0.6667, 0.6667, 0.4507], ["Si", 0.8333, 0.0, 0.4507], ["Si", 0.6667, 0.1667, 0.4507], ["Si", 0.8333, 0.5, 0.4507], ["Si", 0.0, 0.8333, 0.4507], ["Si", 0.0, 0.3333, 0.4507], ["C", 1.0, 0.5, 0.4365], ["C", 0.1667, 0.8333, 0.4365], ["C", 0.0, 0.0, 0.4365], ["C", 0.1667, 0.3333, 0.4365], ["C", 0.3333, 0.6667, 0.4365], ["C", 0.3333, 0.1667, 0.4365], ["C", 0.5, 0.5, 0.4365], ["C", 0.6667, 0.8333, 0.4365], ["C", 0.5, 1.0, 0.4365], ["C", 0.6667, 0.3333, 0.4365], ["C", 0.8333, 0.6667, 0.4365], ["C", 0.8333, 0.1667, 0.4365], ["Si", 1.0, 0.5, 0.3935], ["Si", 0.1667, 0.8333, 0.3935], ["Si", 0.0, 0.0, 0.3935], ["Si", 0.1667, 0.3333, 0.3935], ["Si", 0.3333, 0.6667, 0.3935], ["Si", 0.3333, 0.1667, 0.3935], ["Si", 0.5, 0.5, 0.3935], ["Si", 0.6667, 0.8333, 0.3935], ["Si", 0.5, 1.0, 0.3935], ["Si", 0.6667, 0.3333, 0.3935], ["Si", 0.8333, 0.6667, 0.3935], ["Si", 0.8333, 0.1667, 0.3935], ["C", 0.1667, 0.6667, 0.3792], ["C", 0.3333, 0.0, 0.3792], ["C", 0.1667, 0.1667, 0.3792], ["C", 0.3333, 0.5, 0.3792], ["C", 0.5, 0.8333, 0.3792], ["C", 0.5, 0.3333, 0.3792], ["C", 0.6667, 0.6667, 0.3792], ["C", 0.8333, 0.0, 0.3792], ["C", 0.6667, 0.1667, 0.3792], ["C", 0.8333, 0.5, 0.3792], ["C", 0.0, 0.8333, 0.3792], ["C", 0.0, 0.3333, 0.3792], ["H", 0.1667, 0.6667, 0.3549], ["H", 0.3333, 0.0, 0.3549], ["H", 0.1667, 0.1667, 0.3549], ["H", 0.3333, 0.5, 0.3549], ["H", 0.5, 0.8333, 0.3549], ["H", 0.5, 0.3333, 0.3549], ["H", 0.6667, 0.6667, 0.3549], ["H", 0.8333, 0.0, 0.3549], ["H", 0.6667, 0.1667, 0.3549], ["H", 0.8333, 0.5, 0.3549], ["H", 0.0, 0.8333, 0.3549], ["H", 0.0, 0.3333, 0.3549], ["Si", 0.0011, 0.5023, 0.9997], ["Si", 0.163, 0.8345, 0.0021], ["Si", 0.0015, 0.9999, 0.0005], ["Si", 0.1644, 0.3344, 0.9993], ["Si", 0.3353, 0.6686, 0.0003], ["Si", 0.3275, 0.1593, 0.9999], ["Si", 0.4952, 0.4951, 0.9987], ["Si", 0.6646, 0.8293, 0.9975], ["Si", 0.4967, 0.9942, 0.9984], ["Si", 0.6693, 0.3273, 0.9997], ["Si", 0.8283, 0.6613, 0.0015], ["Si", 0.8309, 0.1671, 0.0006], ["C", 0.1665, 0.6684, 0.0144], ["C", 0.3326, 0.998, 0.0145], ["C", 0.1662, 0.1677, 0.0143], ["C", 0.3314, 0.4983, 0.014], ["C", 0.5024, 0.8333, 0.014], ["C", 0.4989, 0.328, 0.0122], ["C", 0.6618, 0.6632, 0.0138], ["C", 0.8329, 0.9991, 0.0123], ["C", 0.6633, 0.161, 0.0145], ["C", 0.8319, 0.496, 0.0146], ["C", 0.9953, 0.8316, 0.0153], ["C", 0.9981, 0.3334, 0.0141], ["Si", 0.1667, 0.667, 0.0573], ["Si", 0.3338, 0.9998, 0.0573], ["Si", 0.1668, 0.1673, 0.0572], ["Si", 0.3332, 0.4997, 0.0568], ["Si", 0.5009, 0.8335, 0.0568], ["Si", 0.4998, 0.3323, 0.0564], ["Si", 0.6651, 0.6662, 0.0568], ["Si", 0.8329, 0.9995, 0.0566], ["Si", 0.6658, 0.1655, 0.0572], ["Si", 0.833, 0.4989, 0.0573], ["Si", 0.9991, 0.8332, 0.0577], ["Si", 0.9998, 0.3335, 0.057], ["C", 0.1667, 0.5, 0.0713], ["C", 0.3333, 0.8333, 0.0713], ["C", 0.1667, 1.0, 0.0713], ["C", 0.3333, 0.3333, 0.0713], ["C", 0.5, 0.6667, 0.0713], ["C", 0.5, 0.1667, 0.0713], ["C", 0.6667, 0.5, 0.0713], ["C", 0.8333, 0.8333, 0.0713], ["C", 0.6667, 1.0, 0.0713], ["C", 0.8333, 0.3333, 0.0713], ["C", 0.0, 0.6667, 0.0713], ["C", 0.0, 0.1667, 0.0713], ["Si", 0.1667, 0.5, 0.1143], ["Si", 0.3333, 0.8333, 0.1143], ["Si", 0.1667, 1.0, 0.1143], ["Si", 0.3333, 0.3333, 0.1143], ["Si", 0.5, 0.6667, 0.1143], ["Si", 0.5, 0.1667, 0.1143], ["Si", 0.6667, 0.5, 0.1143], ["Si", 0.8333, 0.8333, 0.1143], ["Si", 0.6667, 1.0, 0.1143], ["Si", 0.8333, 0.3333, 0.1143], ["Si", 0.0, 0.6667, 0.1143], ["Si", 0.0, 0.1667, 0.1143], ["C", 0.1667, 0.6667, 0.1287], ["C", 0.3333, 0.0, 0.1287], ["C", 0.1667, 0.1667, 0.1287], ["C", 0.3333, 0.5, 0.1287], ["C", 0.5, 0.8333, 0.1287], ["C", 0.5, 0.3333, 0.1287], ["C", 0.6667, 0.6667, 0.1287], ["C", 0.8333, 0.0, 0.1287], ["C", 0.6667, 0.1667, 0.1287], ["C", 0.8333, 0.5, 0.1287], ["C", 0.0, 0.8333, 0.1287], ["C", 0.0, 0.3333, 0.1287], ["Si", 0.1667, 0.6667, 0.1715], ["Si", 0.3333, 0.0, 0.1715], ["Si", 0.1667, 0.1667, 0.1715], ["Si", 0.3333, 0.5, 0.1715], ["Si", 0.5, 0.8333, 0.1715], ["Si", 0.5, 0.3333, 0.1715], ["Si", 0.6667, 0.6667, 0.1715], ["Si", 0.8333, 0.0, 0.1715], ["Si", 0.6667, 0.1667, 0.1715], ["Si", 0.8333, 0.5, 0.1715], ["Si", 0.0, 0.8333, 0.1715], ["Si", 0.0, 0.3333, 0.1715], ["C", 1.0, 0.5, 0.1857], ["C", 0.1667, 0.8333, 0.1857], ["C", 0.0, 0.0, 0.1857], ["C", 0.1667, 0.3333, 0.1857], ["C", 0.3333, 0.6667, 0.1857], ["C", 0.3333, 0.1667, 0.1857], ["C", 0.5, 0.5, 0.1857], ["C", 0.6667, 0.8333, 0.1857], ["C", 0.5, 1.0, 0.1857], ["C", 0.6667, 0.3333, 0.1857], ["C", 0.8333, 0.6667, 0.1857], ["C", 0.8333, 0.1667, 0.1857], ["Si", 1.0, 0.5, 0.2287], ["Si", 0.1667, 0.8333, 0.2287], ["Si", 0.0, 0.0, 0.2287], ["Si", 0.1667, 0.3333, 0.2287], ["Si", 0.3333, 0.6667, 0.2287], ["Si", 0.3333, 0.1667, 0.2287], ["Si", 0.5, 0.5, 0.2287], ["Si", 0.6667, 0.8333, 0.2287], ["Si", 0.5, 1.0, 0.2287], ["Si", 0.6667, 0.3333, 0.2287], ["Si", 0.8333, 0.6667, 0.2287], ["Si", 0.8333, 0.1667, 0.2287], ["C", 0.1667, 0.6667, 0.243], ["C", 0.3333, 0.0, 0.243], ["C", 0.1667, 0.1667, 0.243], ["C", 0.3333, 0.5, 0.243], ["C", 0.5, 0.8333, 0.243], ["C", 0.5, 0.3333, 0.243], ["C", 0.6667, 0.6667, 0.243], ["C", 0.8333, 0.0, 0.243], ["C", 0.6667, 0.1667, 0.243], ["C", 0.8333, 0.5, 0.243], ["C", 0.0, 0.8333, 0.243], ["C", 0.0, 0.3333, 0.243], ["H", 0.1667, 0.6667, 0.2673], ["H", 0.3333, 0.0, 0.2673], ["H", 0.1667, 0.1667, 0.2673], ["H", 0.3333, 0.5, 0.2673], ["H", 0.5, 0.8333, 0.2673], ["H", 0.5, 0.3333, 0.2673], ["H", 0.6667, 0.6667, 0.2673], ["H", 0.8333, 0.0, 0.2673], ["H", 0.6667, 0.1667, 0.2673], ["H", 0.8333, 0.5, 0.2673], ["H", 0.0, 0.8333, 0.2673], ["H", 0.0, 0.3333, 0.2673], ["O", 0.8648, 0.7233, 0.9103], ["Sc", 0.0156, 0.1862, 0.9286], ["Sc", 0.1982, 0.5416, 0.9349], ["O", 0.6961, 0.9805, 0.7057], ["Sc", 0.9836, 0.6609, 0.9346], ["O", 0.0119, 0.5162, 0.9628], ["O", 0.4904, 0.483, 0.9618], ["Sc", 0.7931, 0.1815, 0.7622], ["O", 0.6691, 0.8499, 0.6593], ["O", 0.5799, 0.3985, 0.7269], ["O", 0.2523, 0.2083, 0.847], ["O", 0.3854, 0.6874, 0.781], ["B", 0.5013, 0.7288, 0.8026], ["Sc", 0.3059, 0.0738, 0.7486], ["Sc", 0.386, 0.2942, 0.9277], ["O", 0.1723, 0.917, 0.7164], ["O", 0.7742, 0.248, 0.8034], ["Sc", 0.9815, 0.3952, 0.8164], ["O", 0.4292, 0.1642, 0.8981], ["O", 0.0279, 0.5182, 0.6572], ["O", 0.2035, 0.2511, 0.9067], ["O", 0.8215, 0.1746, 0.9622], ["Sc", 0.8909, 0.4601, 0.6962], ["Sc", 0.3341, 0.9105, 0.9259], ["O", 0.6278, 0.9787, 0.7661], ["O", 0.1438, 0.9669, 0.9199], ["O", 0.8688, 0.0141, 0.9054], ["B", 0.0548, 0.1047, 0.7511], ["O", 0.7045, 0.3379, 0.6628], ["O", 0.91, 0.0552, 0.7583], ["O", 0.5974, 0.6812, 0.7981], ["B", 0.735, 0.2254, 0.9472], ["O", 0.1971, 0.552, 0.7475], ["O", 0.9744, 0.6788, 0.7651], ["O", 0.7258, 0.276, 0.7257], ["Sc", 0.6556, 0.1384, 0.6868], ["O", 0.1711, 0.7003, 0.9167], ["O", 0.2973, 0.9042, 0.7676], ["O", 0.119, 0.8697, 0.8625], ["O", 0.8031, 0.8397, 0.7023], ["B", 0.3094, 0.5594, 0.7655], ["O", 0.9674, 0.5809, 0.8131], ["O", 0.0283, 0.0091, 0.9628], ["O", 0.0073, 0.3534, 0.7166], ["O", 0.4479, 0.0884, 0.8249], ["O", 0.0315, 0.3662, 0.9058], ["Sc", 0.958, 0.8965, 0.8871], ["B", 0.1448, 0.9878, 0.9507], ["O", 0.3373, 0.675, 0.9639], ["Sc", 0.2352, 0.3758, 0.8689], ["O", 0.686, 0.3078, 0.9623], ["B", 0.16, 0.6142, 0.6728], ["Sc", 0.6401, 0.5738, 0.8353], ["O", 0.3258, 0.1659, 0.6587], ["O", 0.4915, 0.0052, 0.6592], ["O", 0.5241, 0.5192, 0.6617], ["Sc", 0.309, 0.066, 0.8598], ["Sc", 0.6586, 0.5791, 0.6972], ["O", 0.4648, 0.549, 0.8603], ["Sc", 0.0279, 0.1936, 0.6862], ["B", 0.726, 0.8932, 0.6873], ["O", 0.8309, 0.7246, 0.8507], ["Sc", 0.3214, 0.011, 0.6806], ["O", 0.1055, 0.1386, 0.7223], ["B", 0.4679, 0.6175, 0.8875], ["B", 0.0703, 0.4142, 0.7437], ["O", 0.5264, 0.2132, 0.764], ["Sc", 0.9795, 0.8214, 0.6866], ["Sc", 0.1482, 0.7413, 0.7418], ["O", 0.1542, 0.3381, 0.9622], ["O", 0.8246, 0.6506, 0.9649], ["Sc", 0.6685, 0.6407, 0.9341], ["O", 0.4923, 0.9885, 0.9615], ["O", 0.1514, 0.8578, 0.9647], ["O", 0.7443, 0.5301, 0.7903], ["O", 0.4761, 0.9103, 0.9009], ["O", 0.8304, 0.6794, 0.6574], ["O", 0.0019, 0.0086, 0.6602], ["Sc", 0.6044, 0.2903, 0.8107], ["O", 0.5989, 0.6573, 0.7347], ["O", 0.1594, 0.1193, 0.7729], ["Sc", 0.5573, 0.5036, 0.7658], ["O", 0.1551, 0.3736, 0.8258], ["O", 0.1636, 0.333, 0.659], ["O", 0.2967, 0.1291, 0.9621], ["O", 0.5085, 0.8269, 0.8224], ["Sc", 0.7118, 0.8676, 0.7459], ["Sc", 0.467, 0.9498, 0.7956], ["O", 0.8861, 0.4865, 0.9007], ["O", 0.3333, 0.5481, 0.9011], ["O", 0.6681, 0.823, 0.9602], ["O", 0.4777, 0.3852, 0.8066], ["O", 0.6751, 0.4025, 0.8502], ["O", 0.5811, 0.4464, 0.9115], ["O", 0.8679, 0.6182, 0.7085], ["O", 0.2928, 0.6645, 0.6596], ["O", 0.005, 0.3516, 0.7703], ["O", 0.332, 0.4463, 0.7674], ["B", 0.9741, 0.436, 0.8895], ["O", 0.7099, 0.1905, 0.9178], ["Sc", 0.2604, 0.2885, 0.8044], ["Sc", 0.6456, 0.9377, 0.9208], ["Sc", 0.9683, 0.6552, 0.857], ["O", 0.0128, 0.4704, 0.8599], ["O", 0.5892, 0.7252, 0.9014], ["O", 0.8415, 0.1754, 0.661], ["Sc", 0.6491, 0.326, 0.8927], ["B", 0.8939, 0.5999, 0.7887], ["B", 0.5787, 0.2649, 0.7327], ["O", 0.152, 0.8409, 0.6575], ["O", 0.1289, 0.6388, 0.7008], ["O", 0.4725, 0.1377, 0.7127]]}, "structure_after_r2scan": {"lattice_angstrom": [[9.228, 5.328, 0.0], [-9.228, 5.328, 0.0], [0.0, 0.0, 44.044]], "sites_fractional": [["Si", 0.0014, 0.5027, 0.6208], ["Si", 0.1625, 0.8351, 0.6206], ["Si", 0.002, 0.0037, 0.6221], ["Si", 0.1686, 0.3352, 0.6225], ["Si", 0.3268, 0.6653, 0.6221], ["Si", 0.3332, 0.1699, 0.6225], ["Si", 0.5034, 0.5038, 0.6248], ["Si", 0.6667, 0.8355, 0.6219], ["Si", 0.4982, 0.0005, 0.6215], ["Si", 0.6719, 0.3354, 0.6251], ["Si", 0.8311, 0.671, 0.6211], ["Si", 0.8361, 0.1685, 0.6229], ["C", 0.165, 0.6691, 0.6068], ["C", 0.3327, 0.0013, 0.6077], ["C", 0.1675, 0.1693, 0.6076], ["C", 0.335, 0.5024, 0.6092], ["C", 0.4971, 0.8323, 0.6089], ["C", 0.5039, 0.3361, 0.61], ["C", 0.6649, 0.6691, 0.6076], ["C", 0.834, 0.0021, 0.6083], ["C", 0.668, 0.1675, 0.609], ["C", 0.8337, 0.5022, 0.6088], ["C", 0.9985, 0.8364, 0.6071], ["C", 0.0006, 0.3351, 0.6081], ["Si", 0.1663, 0.667, 0.5645], ["Si", 0.3331, 0.0003, 0.565], ["Si", 0.1668, 0.1671, 0.5651], ["Si", 0.3341, 0.5003, 0.5657], ["Si", 0.4991, 0.8325, 0.5653], ["Si", 0.5012, 0.334, 0.5662], ["Si", 0.6659, 0.6669, 0.5651], ["Si", 0.8336, 0.0004, 0.5652], ["Si", 0.6669, 0.1671, 0.5656], ["Si", 0.8328, 0.4998, 0.5654], ["Si", 0.9996, 0.8341, 0.5647], ["Si", 0.9999, 0.3332, 0.5652], ["C", 0.1667, 0.5, 0.5509], ["C", 0.3333, 0.8333, 0.5509], ["C", 0.1667, 1.0, 0.5509], ["C", 0.3333, 0.3333, 0.5509], ["C", 0.5, 0.6667, 0.5509], ["C", 0.5, 0.1667, 0.5509], ["C", 0.6667, 0.5, 0.5509], ["C", 0.8333, 0.8333, 0.5509], ["C", 0.6667, 1.0, 0.5509], ["C", 0.8333, 0.3333, 0.5509], ["C", 0.0, 0.6667, 0.5509], ["C", 0.0, 0.1667, 0.5509], ["Si", 0.1667, 0.5, 0.5079], ["Si", 0.3333, 0.8333, 0.5079], ["Si", 0.1667, 1.0, 0.5079], ["Si", 0.3333, 0.3333, 0.5079], ["Si", 0.5, 0.6667, 0.5079], ["Si", 0.5, 0.1667, 0.5079], ["Si", 0.6667, 0.5, 0.5079], ["Si", 0.8333, 0.8333, 0.5079], ["Si", 0.6667, 1.0, 0.5079], ["Si", 0.8333, 0.3333, 0.5079], ["Si", 0.0, 0.6667, 0.5079], ["Si", 0.0, 0.1667, 0.5079], ["C", 0.1667, 0.6667, 0.4936], ["C", 0.3333, 0.0, 0.4936], ["C", 0.1667, 0.1667, 0.4936], ["C", 0.3333, 0.5, 0.4936], ["C", 0.5, 0.8333, 0.4936], ["C", 0.5, 0.3333, 0.4936], ["C", 0.6667, 0.6667, 0.4936], ["C", 0.8333, 0.0, 0.4936], ["C", 0.6667, 0.1667, 0.4936], ["C", 0.8333, 0.5, 0.4936], ["C", 0.0, 0.8333, 0.4936], ["C", 0.0, 0.3333, 0.4936], ["Si", 0.1667, 0.6667, 0.4507], ["Si", 0.3333, 0.0, 0.4507], ["Si", 0.1667, 0.1667, 0.4507], ["Si", 0.3333, 0.5, 0.4507], ["Si", 0.5, 0.8333, 0.4507], ["Si", 0.5, 0.3333, 0.4507], ["Si", 0.6667, 0.6667, 0.4507], ["Si", 0.8333, 0.0, 0.4507], ["Si", 0.6667, 0.1667, 0.4507], ["Si", 0.8333, 0.5, 0.4507], ["Si", 0.0, 0.8333, 0.4507], ["Si", 0.0, 0.3333, 0.4507], ["C", 1.0, 0.5, 0.4365], ["C", 0.1667, 0.8333, 0.4365], ["C", 0.0, 0.0, 0.4365], ["C", 0.1667, 0.3333, 0.4365], ["C", 0.3333, 0.6667, 0.4365], ["C", 0.3333, 0.1667, 0.4365], ["C", 0.5, 0.5, 0.4365], ["C", 0.6667, 0.8333, 0.4365], ["C", 0.5, 1.0, 0.4365], ["C", 0.6667, 0.3333, 0.4365], ["C", 0.8333, 0.6667, 0.4365], ["C", 0.8333, 0.1667, 0.4365], ["Si", 1.0, 0.5, 0.3935], ["Si", 0.1667, 0.8333, 0.3935], ["Si", 0.0, 0.0, 0.3935], ["Si", 0.1667, 0.3333, 0.3935], ["Si", 0.3333, 0.6667, 0.3935], ["Si", 0.3333, 0.1667, 0.3935], ["Si", 0.5, 0.5, 0.3935], ["Si", 0.6667, 0.8333, 0.3935], ["Si", 0.5, 1.0, 0.3935], ["Si", 0.6667, 0.3333, 0.3935], ["Si", 0.8333, 0.6667, 0.3935], ["Si", 0.8333, 0.1667, 0.3935], ["C", 0.1667, 0.6667, 0.3792], ["C", 0.3333, 0.0, 0.3792], ["C", 0.1667, 0.1667, 0.3792], ["C", 0.3333, 0.5, 0.3792], ["C", 0.5, 0.8333, 0.3792], ["C", 0.5, 0.3333, 0.3792], ["C", 0.6667, 0.6667, 0.3792], ["C", 0.8333, 0.0, 0.3792], ["C", 0.6667, 0.1667, 0.3792], ["C", 0.8333, 0.5, 0.3792], ["C", 0.0, 0.8333, 0.3792], ["C", 0.0, 0.3333, 0.3792], ["H", 0.1667, 0.6667, 0.3549], ["H", 0.3333, 0.0, 0.3549], ["H", 0.1667, 0.1667, 0.3549], ["H", 0.3333, 0.5, 0.3549], ["H", 0.5, 0.8333, 0.3549], ["H", 0.5, 0.3333, 0.3549], ["H", 0.6667, 0.6667, 0.3549], ["H", 0.8333, 0.0, 0.3549], ["H", 0.6667, 0.1667, 0.3549], ["H", 0.8333, 0.5, 0.3549], ["H", 0.0, 0.8333, 0.3549], ["H", 0.0, 0.3333, 0.3549], ["Si", 0.0031, 0.5017, 0.9997], ["Si", 0.1644, 0.8343, 0.0019], ["Si", 0.003, 0.9998, 0.0004], ["Si", 0.1654, 0.3343, 0.9992], ["Si", 0.3367, 0.6684, 0.0001], ["Si", 0.3289, 0.1592, 0.0001], ["Si", 0.4968, 0.4947, 0.9986], ["Si", 0.6662, 0.8294, 0.9976], ["Si", 0.4979, 0.9942, 0.9988], ["Si", 0.6712, 0.3268, 0.9995], ["Si", 0.8302, 0.6608, 0.0015], ["Si", 0.8325, 0.1664, 0.001], ["C", 0.1681, 0.6684, 0.0142], ["C", 0.3335, 0.9977, 0.0146], ["C", 0.1673, 0.1677, 0.0142], ["C", 0.3328, 0.4982, 0.0138], ["C", 0.5034, 0.8328, 0.0139], ["C", 0.5006, 0.3278, 0.012], ["C", 0.6635, 0.6629, 0.0136], ["C", 0.8343, 0.9986, 0.0124], ["C", 0.6646, 0.1608, 0.0146], ["C", 0.8335, 0.4956, 0.0144], ["C", 0.9967, 0.8312, 0.0151], ["C", 0.9994, 0.3329, 0.0141], ["Si", 0.1669, 0.6671, 0.0571], ["Si", 0.3338, 0.9996, 0.0573], ["Si", 0.1669, 0.1673, 0.0571], ["Si", 0.3333, 0.4996, 0.0567], ["Si", 0.501, 0.8334, 0.0567], ["Si", 0.5001, 0.3321, 0.0564], ["Si", 0.6652, 0.6661, 0.0567], ["Si", 0.8332, 0.9994, 0.0566], ["Si", 0.6659, 0.1653, 0.0572], ["Si", 0.8333, 0.4987, 0.0572], ["Si", 0.9992, 0.833, 0.0576], ["Si", 1.0, 0.3335, 0.057], ["C", 0.1667, 0.5, 0.0713], ["C", 0.3333, 0.8333, 0.0713], ["C", 0.1667, 1.0, 0.0713], ["C", 0.3333, 0.3333, 0.0713], ["C", 0.5, 0.6667, 0.0713], ["C", 0.5, 0.1667, 0.0713], ["C", 0.6667, 0.5, 0.0713], ["C", 0.8333, 0.8333, 0.0713], ["C", 0.6667, 1.0, 0.0713], ["C", 0.8333, 0.3333, 0.0713], ["C", 0.0, 0.6667, 0.0713], ["C", 0.0, 0.1667, 0.0713], ["Si", 0.1667, 0.5, 0.1143], ["Si", 0.3333, 0.8333, 0.1143], ["Si", 0.1667, 1.0, 0.1143], ["Si", 0.3333, 0.3333, 0.1143], ["Si", 0.5, 0.6667, 0.1143], ["Si", 0.5, 0.1667, 0.1143], ["Si", 0.6667, 0.5, 0.1143], ["Si", 0.8333, 0.8333, 0.1143], ["Si", 0.6667, 1.0, 0.1143], ["Si", 0.8333, 0.3333, 0.1143], ["Si", 0.0, 0.6667, 0.1143], ["Si", 0.0, 0.1667, 0.1143], ["C", 0.1667, 0.6667, 0.1287], ["C", 0.3333, 0.0, 0.1287], ["C", 0.1667, 0.1667, 0.1287], ["C", 0.3333, 0.5, 0.1287], ["C", 0.5, 0.8333, 0.1287], ["C", 0.5, 0.3333, 0.1287], ["C", 0.6667, 0.6667, 0.1287], ["C", 0.8333, 0.0, 0.1287], ["C", 0.6667, 0.1667, 0.1287], ["C", 0.8333, 0.5, 0.1287], ["C", 0.0, 0.8333, 0.1287], ["C", 0.0, 0.3333, 0.1287], ["Si", 0.1667, 0.6667, 0.1715], ["Si", 0.3333, 0.0, 0.1715], ["Si", 0.1667, 0.1667, 0.1715], ["Si", 0.3333, 0.5, 0.1715], ["Si", 0.5, 0.8333, 0.1715], ["Si", 0.5, 0.3333, 0.1715], ["Si", 0.6667, 0.6667, 0.1715], ["Si", 0.8333, 0.0, 0.1715], ["Si", 0.6667, 0.1667, 0.1715], ["Si", 0.8333, 0.5, 0.1715], ["Si", 0.0, 0.8333, 0.1715], ["Si", 0.0, 0.3333, 0.1715], ["C", 1.0, 0.5, 0.1857], ["C", 0.1667, 0.8333, 0.1857], ["C", 0.0, 0.0, 0.1857], ["C", 0.1667, 0.3333, 0.1857], ["C", 0.3333, 0.6667, 0.1857], ["C", 0.3333, 0.1667, 0.1857], ["C", 0.5, 0.5, 0.1857], ["C", 0.6667, 0.8333, 0.1857], ["C", 0.5, 1.0, 0.1857], ["C", 0.6667, 0.3333, 0.1857], ["C", 0.8333, 0.6667, 0.1857], ["C", 0.8333, 0.1667, 0.1857], ["Si", 1.0, 0.5, 0.2287], ["Si", 0.1667, 0.8333, 0.2287], ["Si", 0.0, 0.0, 0.2287], ["Si", 0.1667, 0.3333, 0.2287], ["Si", 0.3333, 0.6667, 0.2287], ["Si", 0.3333, 0.1667, 0.2287], ["Si", 0.5, 0.5, 0.2287], ["Si", 0.6667, 0.8333, 0.2287], ["Si", 0.5, 1.0, 0.2287], ["Si", 0.6667, 0.3333, 0.2287], ["Si", 0.8333, 0.6667, 0.2287], ["Si", 0.8333, 0.1667, 0.2287], ["C", 0.1667, 0.6667, 0.243], ["C", 0.3333, 0.0, 0.243], ["C", 0.1667, 0.1667, 0.243], ["C", 0.3333, 0.5, 0.243], ["C", 0.5, 0.8333, 0.243], ["C", 0.5, 0.3333, 0.243], ["C", 0.6667, 0.6667, 0.243], ["C", 0.8333, 0.0, 0.243], ["C", 0.6667, 0.1667, 0.243], ["C", 0.8333, 0.5, 0.243], ["C", 0.0, 0.8333, 0.243], ["C", 0.0, 0.3333, 0.243], ["H", 0.1667, 0.6667, 0.2673], ["H", 0.3333, 0.0, 0.2673], ["H", 0.1667, 0.1667, 0.2673], ["H", 0.3333, 0.5, 0.2673], ["H", 0.5, 0.8333, 0.2673], ["H", 0.5, 0.3333, 0.2673], ["H", 0.6667, 0.6667, 0.2673], ["H", 0.8333, 0.0, 0.2673], ["H", 0.6667, 0.1667, 0.2673], ["H", 0.8333, 0.5, 0.2673], ["H", 0.0, 0.8333, 0.2673], ["H", 0.0, 0.3333, 0.2673], ["O", 0.8698, 0.7249, 0.9108], ["Sc", 0.027, 0.1899, 0.9281], ["Sc", 0.2042, 0.5442, 0.9343], ["O", 0.6852, 0.9748, 0.7059], ["Sc", 0.9841, 0.6547, 0.9344], ["O", 0.017, 0.5153, 0.9626], ["O", 0.4938, 0.4827, 0.9615], ["Sc", 0.8156, 0.1796, 0.7611], ["O", 0.6643, 0.8469, 0.6591], ["O", 0.5979, 0.3989, 0.7241], ["O", 0.2682, 0.2106, 0.8465], ["O", 0.4124, 0.6845, 0.7775], ["B", 0.5172, 0.7166, 0.8016], ["Sc", 0.3111, 0.062, 0.7495], ["Sc", 0.3983, 0.2937, 0.9287], ["O", 0.1808, 0.902, 0.7183], ["O", 0.7996, 0.2628, 0.8006], ["Sc", 0.006, 0.3997, 0.8154], ["O", 0.4402, 0.1635, 0.8988], ["O", 0.0225, 0.5164, 0.659], ["O", 0.2196, 0.2586, 0.9073], ["O", 0.8242, 0.1722, 0.9625], ["Sc", 0.9034, 0.4743, 0.7061], ["Sc", 0.3396, 0.9132, 0.9266], ["O", 0.6419, 0.9831, 0.7681], ["O", 0.1498, 0.9716, 0.9195], ["O", 0.8812, 0.0167, 0.9049], ["B", 0.0601, 0.0918, 0.7505], ["O", 0.6983, 0.3323, 0.6624], ["O", 0.914, 0.0371, 0.7573], ["O", 0.6142, 0.6708, 0.7982], ["B", 0.7383, 0.2218, 0.9475], ["O", 0.2133, 0.536, 0.7474], ["O", 0.9698, 0.5568, 0.7547], ["O", 0.7288, 0.2674, 0.7268], ["Sc", 0.6619, 0.1463, 0.6856], ["O", 0.1746, 0.7024, 0.9164], ["O", 0.3037, 0.8911, 0.7696], ["O", 0.1363, 0.8793, 0.861], ["O", 0.8047, 0.8473, 0.7017], ["B", 0.3322, 0.5514, 0.7638], ["O", 0.9999, 0.5919, 0.8072], ["O", 0.0311, 0.0089, 0.9626], ["O", 0.0076, 0.3362, 0.72], ["O", 0.4645, 0.0818, 0.8248], ["O", 0.0445, 0.3685, 0.9026], ["Sc", 0.9673, 0.8956, 0.8877], ["B", 0.1472, 0.9873, 0.9506], ["O", 0.3399, 0.6745, 0.9636], ["Sc", 0.2556, 0.3803, 0.8694], ["O", 0.6889, 0.3054, 0.9621], ["B", 0.1587, 0.6067, 0.6727], ["Sc", 0.6502, 0.5643, 0.836], ["O", 0.3242, 0.1589, 0.6591], ["O", 0.4933, 0.0046, 0.6593], ["O", 0.5198, 0.516, 0.6612], ["Sc", 0.3267, 0.071, 0.8598], ["Sc", 0.6614, 0.5781, 0.6949], ["O", 0.4806, 0.5467, 0.8614], ["Sc", 0.0289, 0.1876, 0.686], ["B", 0.7209, 0.8937, 0.6869], ["O", 0.8463, 0.7184, 0.8496], ["Sc", 0.3242, 0.0063, 0.6811], ["O", 0.108, 0.1223, 0.7213], ["B", 0.4796, 0.622, 0.8873], ["B", 0.0875, 0.3955, 0.7458], ["O", 0.5259, 0.2216, 0.7634], ["Sc", 0.9832, 0.8279, 0.6864], ["Sc", 0.1699, 0.7259, 0.7423], ["O", 0.1557, 0.3387, 0.962], ["O", 0.8273, 0.6484, 0.9649], ["Sc", 0.674, 0.6415, 0.9346], ["O", 0.4943, 0.9907, 0.9618], ["O", 0.1539, 0.8578, 0.9643], ["O", 0.7642, 0.5167, 0.7866], ["O", 0.4809, 0.9083, 0.9018], ["O", 0.8284, 0.6827, 0.6577], ["O", 0.0038, 0.0082, 0.6597], ["Sc", 0.6168, 0.2833, 0.81], ["O", 0.6094, 0.6509, 0.7346], ["O", 0.1661, 0.1128, 0.7726], ["Sc", 0.5746, 0.4919, 0.7645], ["O", 0.1802, 0.3849, 0.8269], ["O", 0.1623, 0.33, 0.6593], ["O", 0.2999, 0.1293, 0.9622], ["O", 0.5122, 0.8047, 0.8226], ["Sc", 0.7111, 0.8615, 0.7446], ["Sc", 0.4763, 0.9355, 0.7969], ["O", 0.8912, 0.4795, 0.902], ["O", 0.3425, 0.5597, 0.8995], ["O", 0.6713, 0.8234, 0.9602], ["O", 0.4938, 0.3832, 0.8071], ["O", 0.6796, 0.3912, 0.8498], ["O", 0.5916, 0.4469, 0.9117], ["O", 0.8754, 0.6357, 0.7089], ["O", 0.2906, 0.6585, 0.6593], ["O", 0.0394, 0.3253, 0.7726], ["O", 0.3539, 0.4386, 0.7666], ["B", 0.9801, 0.4367, 0.8883], ["O", 0.7151, 0.1861, 0.918], ["Sc", 0.2734, 0.2881, 0.8042], ["Sc", 0.6537, 0.9382, 0.9207], ["Sc", 0.9988, 0.672, 0.8509], ["O", 0.0091, 0.4738, 0.8581], ["O", 0.6004, 0.7287, 0.9012], ["O", 0.8423, 0.1685, 0.661], ["Sc", 0.6608, 0.3268, 0.8933], ["B", 0.9065, 0.557, 0.7822], ["B", 0.5832, 0.2614, 0.7321], ["O", 0.1528, 0.8384, 0.6581], ["O", 0.1386, 0.6297, 0.702], ["O", 0.4752, 0.1331, 0.7134]]}, "definitions": "The barrier for holes is the channel's valence edge less the insulator's, and that for electrons is the insulator's conduction edge less the channel's. By our own rule, the glass's valence edge passes over one filled level for every 20 anions, which in oxides usually puts it 0.2 to 0.7 eV under the highest, and with nitrogen can put it further. Its conduction edge passes over up to as many empty levels that are spread over fewer than ten atoms.", "run_times": ["r²SCAN and HSE06 on the channel's crystal (8 atoms): 8 s on 16 vCPUs (Intel Xeon).", "melt, quench and vibrations of the glass with PET-MAD, 6 runs (115 atoms): 2,569 to 2,787 s each on 4 vCPUs (AMD EPYC).", "r²SCAN relaxation of the glass in the DFT code, 6 runs (115 atoms): 345 to 690 s each on 16 vCPUs (Intel Xeon).", "levels of the glass in the DFT code, once with HSE06 and twice with dielectric-dependent PBE0, 6 runs (115 atoms): 360 to 663 s each on 16 vCPUs (Intel Xeon).", "melt and quench of the insulator on the channel with PET-MAD, 10 runs (280 atoms): 1,149 to 1,436 s each on 16 vCPUs (AMD EPYC).", "r²SCAN relaxation of the stack in the DFT code, 10 runs (376 atoms): 237 to 563 s each on 16 vCPUs (Intel Xeon)."]}